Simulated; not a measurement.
{"material": "Ir(111) on YSi(111) (CrB structure)", "family": "metal films on ceramics with which they would react", "design": {"metal": "Ir(111)", "substrate": "YSi(111)"}, "interface": "Ir(111) on YSi(111) (CrB structure)", "metal_structure": "fcc", "model": "A clean film on a clean face, at 0 K. It is strained to a common cell with at least six of its atoms to a layer, and never to a smaller one or a multiple of that, even where the two lattices match, so it usually meets the face at many different sites. The work of adhesion is the work to part them, or twice the metal's surface energy if that is less. The contact angle follows from it by the Young–Dupré equation.", "method": "r²SCAN+rVV10 with PAW at 450 eV, in the DFT code. The learned potential PET-MAD searched for the face's reconstruction and the film's placing, and DFT relaxed the lowest that it found, with the ceramic's lower half held and the film's outer layers rigid. There is no dipole correction. Each material's crystal and surface energy, and an insulator's band edges, were calculated once beforehand, and aren't among this design's timed runs.", "check_against_measurements": {"summary": "This method failed its check. On 45 pairs that would react, changes in the work of adhesion were 1.3 J/m² from those of liquid drops, mostly read at second hand, where 0.45 was allowed and predicting none gives 0.94. Under half of the large changes had the right sign. The drops' works were divided by 0.78, for temperature. A real drop lies on the products of its reaction, while this film lies on the unreacted crystal. The angle was not scored, and the height and any barrier are unchecked.", "properties": {}}, "work_of_adhesion_J_per_m2": 3.85, "work_to_part_J_per_m2": 3.85, "work_to_part_before_sides_relax_J_per_m2": 4.53, "work_to_part_by_PET_MAD_J_per_m2": 3.45, "given_back_as_sides_relax_J_per_m2": {"film": 0.48, "ceramic": 0.2}, "contact_angle_degrees": 71, "metal_surface_energy_J_per_m2": 2.91, "ceramic_surface_energy_mean_of_both_faces_J_per_m2": 1.32, "first_layer_above_highest_ceramic_atom_angstrom": 1.88, "first_layer_to_nearest_ceramic_atom": {"Ir–Si": {"least_angstrom": 2.31, "mean_angstrom": 2.67, "film_atoms": 20, "film_atoms_near_the_least": 15, "near_means_within_angstrom": 0.35}, "Ir–Y": {"least_angstrom": 2.58, "mean_angstrom": 2.92, "film_atoms": 20, "film_atoms_near_the_least": 10, "near_means_within_angstrom": 0.35}}, "in_the_top_angstrom_of_a_cell_of_the_bare_face": "2 Si and 2 Y", "area_angstrom2": 125.4, "film_principal_strains": [0.0122, -0.0274], "angle_as_laid_between_film_shortest_in_plane_bond_and_face_shortest_repeat_degrees": 5.9, "k_mesh": [3, 2, 1], "crystals": ["YSi is indexed in Cmcm, with a = 4.275 Å, b = 10.536 Å, c = 3.833 Å, as DFT relaxed it. It started from the Materials Project's entry mp-9972, which PET-MAD relaxed first."], "structure_relaxed_by_PET_MAD": {"cell_angstrom": [[7.292, 5.512, 0.0], [-8.156, 11.025, 0.0], [0.0, 0.0, 26.135]], "elements": ["Si", "Si", "Si", "Si", "Y", "Y", "Y", "Y", "Y", "Y", "Y", "Y", "Si", "Si", "Si", "Si", "Si", "Si", "Si", "Si", "Y", "Y", "Y", "Y", "Y", "Y", "Y", "Y", "Si", "Si", "Si", "Si", "Si", "Si", "Si", "Si", "Y", "Y", "Y", "Y", "Y", "Y", "Y", "Y", "Si", "Si", "Si", "Si", "Ir", "Ir", "Ir", "Ir", "Ir", "Ir", "Ir", "Ir", "Ir", "Ir", "Ir", "Ir", "Ir", "Ir", "Ir", "Ir", "Ir", "Ir", "Ir", "Ir", "Ir", "Ir", "Ir", "Ir", "Ir", "Ir", "Ir", "Ir", "Ir", "Ir", "Ir", "Ir", "Ir", "Ir", "Ir", "Ir", "Ir", "Ir", "Ir", "Ir", "Ir", "Ir", "Ir", "Ir", "Ir", "Ir", "Ir", "Ir", "Ir", "Ir", "Ir", "Ir", "Ir", "Ir", "Ir", "Ir", "Ir", "Ir", "Ir", "Ir", "Ir", "Ir", "Ir", "Ir", "Ir", "Ir", "Ir", "Ir", "Ir", "Ir", "Ir", "Ir", "Ir", "Ir", "Ir", "Ir", "Ir", "Ir", "Ir", "Ir"], "positions_angstrom": [[-2.296, 10.754, 5.5], [-0.688, 16.267, 5.5], [1.782, 5.242, 5.5], [3.389, 10.754, 5.5], [1.918, 8.164, 5.73], [-3.767, 8.164, 5.73], [-2.16, 13.676, 5.73], [0.31, 2.652, 5.73], [-1.051, 5.959, 6.313], [0.556, 11.472, 6.313], [-5.129, 11.472, 6.313], [4.634, 5.959, 6.313], [-0.964, 8.922, 6.362], [0.644, 14.434, 6.362], [3.114, 3.41, 6.362], [4.722, 8.922, 6.362], [-2.406, 7.999, 8.264], [-0.799, 13.511, 8.264], [1.672, 2.487, 8.264], [3.279, 7.999, 8.264], [-2.236, 10.94, 8.443], [-7.921, 10.94, 8.443], [1.842, 5.427, 8.443], [-3.843, 5.427, 8.443], [0.484, 8.766, 9.046], [-5.195, 8.818, 9.085], [-3.592, 14.32, 9.117], [-1.136, 3.244, 9.087], [-1.006, 6.199, 9.175], [0.63, 11.728, 9.191], [-5.027, 11.772, 9.132], [4.706, 6.235, 9.124], [-0.754, 10.752, 11.059], [-6.618, 10.756, 11.991], [3.111, 5.056, 11.606], [-2.41, 5.19, 11.115], [-2.252, 8.137, 11.297], [-0.612, 13.618, 11.398], [1.699, 2.55, 11.318], [3.28, 8.081, 11.273], [0.376, 5.83, 11.648], [2.143, 11.487, 11.616], [-3.588, 11.393, 11.607], [6.001, 5.764, 11.641], [0.494, 8.882, 11.961], [-5.01, 8.788, 12.028], [-3.534, 14.185, 12.011], [-1.269, 3.178, 12.016], [1.529, 20.523, 13.817], [-2.159, 17.803, 14.114], [-4.77, 17.459, 13.635], [-0.1, 22.734, 14.187], [-1.057, 20.272, 13.975], [-3.734, 19.964, 13.896], [-6.354, 19.678, 13.895], [-1.747, 24.887, 13.918], [-2.807, 22.458, 13.517], [-5.374, 22.124, 14.149], [-8.102, 21.903, 13.51], [-3.359, 27.067, 14.048], [-4.408, 24.59, 13.886], [-7.072, 24.324, 13.902], [-9.703, 24.042, 14.005], [3.102, 18.334, 13.952], [-5.997, 26.861, 13.899], [-0.516, 15.485, 13.915], [-3.105, 15.291, 14.047], [0.473, 17.977, 13.907], [2.908, 19.849, 16.253], [-0.726, 17.054, 16.235], [-3.372, 16.812, 16.251], [1.308, 22.015, 16.254], [0.3, 19.532, 16.196], [-2.355, 19.312, 16.271], [-4.979, 18.971, 16.168], [-0.338, 24.262, 16.266], [-1.349, 21.758, 16.247], [-3.961, 21.459, 16.246], [-6.631, 21.197, 16.227], [-1.95, 26.414, 16.229], [-2.978, 23.927, 16.163], [-5.623, 23.68, 16.248], [-8.26, 23.382, 16.184], [-3.619, 28.624, 16.233], [-4.61, 26.147, 16.204], [-7.247, 25.878, 16.23], [-1.73, 14.568, 16.222], [1.907, 17.349, 16.216], [-2.958, 13.652, 18.421], [0.689, 16.408, 18.421], [-1.95, 16.132, 18.421], [-4.589, 15.856, 18.421], [1.696, 18.888, 18.421], [-0.942, 18.613, 18.421], [-3.581, 18.337, 18.421], [-6.22, 18.061, 18.421], [0.065, 21.093, 18.421], [-2.574, 20.818, 18.421], [-5.212, 20.542, 18.421], [-7.851, 20.266, 18.421], [-1.566, 23.298, 18.421], [-4.205, 23.022, 18.421], [-6.843, 22.747, 18.421], [-9.482, 22.471, 18.421], [-3.197, 25.503, 18.421], [-5.836, 25.227, 18.421], [-8.474, 24.952, 18.421], [-4.828, 27.708, 18.421], [1.488, 20.45, 20.634], [-2.158, 17.694, 20.634], [-4.797, 17.418, 20.634], [-0.143, 22.655, 20.634], [-1.15, 20.174, 20.634], [-3.789, 19.899, 20.634], [-6.428, 19.623, 20.634], [-1.774, 24.86, 20.634], [-2.782, 22.379, 20.634], [-5.42, 22.104, 20.634], [-8.059, 21.828, 20.634], [-3.405, 27.065, 20.634], [-4.413, 24.584, 20.634], [-7.051, 24.309, 20.634], [-9.69, 24.033, 20.634], [3.119, 18.245, 20.634], [-6.044, 26.789, 20.634], [-0.527, 15.489, 20.634], [-3.166, 15.213, 20.634], [0.481, 17.97, 20.634]]}, "structure_relaxed_by_DFT": {"cell_angstrom": [[7.292, 5.512, 0.0], [-8.156, 11.025, 0.0], [0.0, 0.0, 26.135]], "elements": ["Si", "Si", "Si", "Si", "Y", "Y", "Y", "Y", "Y", "Y", "Y", "Y", "Si", "Si", "Si", "Si", "Si", "Si", "Si", "Si", "Y", "Y", "Y", "Y", "Y", "Y", "Y", "Y", "Si", "Si", "Si", "Si", "Si", "Si", "Si", "Si", "Y", "Y", "Y", "Y", "Y", "Y", "Y", "Y", "Si", "Si", "Si", "Si", "Ir", "Ir", "Ir", "Ir", "Ir", "Ir", "Ir", "Ir", "Ir", "Ir", "Ir", "Ir", "Ir", "Ir", "Ir", "Ir", "Ir", "Ir", "Ir", "Ir", "Ir", "Ir", "Ir", "Ir", "Ir", "Ir", "Ir", "Ir", "Ir", "Ir", "Ir", "Ir", "Ir", "Ir", "Ir", "Ir", "Ir", "Ir", "Ir", "Ir", "Ir", "Ir", "Ir", "Ir", "Ir", "Ir", "Ir", "Ir", "Ir", "Ir", "Ir", "Ir", "Ir", "Ir", "Ir", "Ir", "Ir", "Ir", "Ir", "Ir", "Ir", "Ir", "Ir", "Ir", "Ir", "Ir", "Ir", "Ir", "Ir", "Ir", "Ir", "Ir", "Ir", "Ir", "Ir", "Ir", "Ir", "Ir", "Ir", "Ir"], "positions_angstrom": [[-2.296, 10.754, 5.5], [-0.688, 16.267, 5.5], [1.782, 5.242, 5.5], [3.389, 10.754, 5.5], [1.918, 8.164, 5.73], [-3.767, 8.164, 5.73], [-2.16, 13.676, 5.73], [0.31, 2.652, 5.73], [-1.051, 5.959, 6.313], [0.556, 11.472, 6.313], [-5.129, 11.472, 6.313], [4.634, 5.959, 6.313], [-0.964, 8.922, 6.362], [0.644, 14.434, 6.362], [3.114, 3.41, 6.362], [4.722, 8.922, 6.362], [-2.406, 7.999, 8.264], [-0.799, 13.511, 8.264], [1.672, 2.487, 8.264], [3.279, 7.999, 8.264], [-2.236, 10.94, 8.443], [-7.921, 10.94, 8.443], [1.842, 5.427, 8.443], [-3.843, 5.427, 8.443], [0.492, 8.76, 9.034], [-5.19, 8.803, 9.061], [-3.592, 14.319, 9.098], [-1.126, 3.234, 9.075], [-1.017, 6.191, 9.18], [0.628, 11.715, 9.188], [-5.041, 11.758, 9.137], [4.707, 6.217, 9.112], [-0.745, 10.747, 11.053], [-6.609, 10.749, 11.922], [3.154, 5.044, 11.589], [-2.364, 5.196, 11.085], [-2.229, 8.154, 11.274], [-0.575, 13.6, 11.34], [1.735, 2.568, 11.31], [3.306, 8.094, 11.252], [0.436, 5.835, 11.592], [2.177, 11.473, 11.567], [-3.566, 11.401, 11.563], [6.035, 5.782, 11.592], [0.529, 8.889, 11.936], [-4.986, 8.793, 11.996], [-3.444, 14.176, 11.974], [-1.247, 3.171, 11.977], [1.511, 20.53, 13.846], [-2.164, 17.813, 14.048], [-4.786, 17.451, 13.61], [-0.134, 22.745, 14.126], [-1.077, 20.27, 13.964], [-3.742, 19.961, 13.891], [-6.361, 19.673, 13.902], [-1.744, 24.886, 13.902], [-2.797, 22.442, 13.455], [-5.384, 22.136, 14.092], [-8.086, 21.907, 13.474], [-3.359, 27.054, 13.978], [-4.4, 24.571, 13.876], [-7.062, 24.323, 13.887], [-9.713, 24.034, 13.937], [3.089, 18.345, 13.903], [-6.004, 26.861, 13.871], [-0.513, 15.487, 13.899], [-3.114, 15.302, 14.014], [0.468, 17.975, 13.898], [2.911, 19.857, 16.193], [-0.742, 17.065, 16.174], [-3.372, 16.82, 16.192], [1.298, 22.03, 16.19], [0.299, 19.532, 16.137], [-2.356, 19.325, 16.218], [-4.979, 18.981, 16.129], [-0.338, 24.276, 16.218], [-1.357, 21.771, 16.196], [-3.965, 21.469, 16.194], [-6.634, 21.211, 16.176], [-1.955, 26.424, 16.169], [-2.981, 23.947, 16.128], [-5.624, 23.682, 16.196], [-8.275, 23.397, 16.125], [-3.622, 28.63, 16.17], [-4.61, 26.162, 16.144], [-7.248, 25.884, 16.169], [-1.734, 14.571, 16.157], [1.909, 17.359, 16.164], [-2.962, 13.66, 18.365], [0.685, 16.416, 18.365], [-1.954, 16.14, 18.365], [-4.593, 15.864, 18.365], [1.692, 18.896, 18.365], [-0.946, 18.62, 18.365], [-3.585, 18.345, 18.365], [-6.224, 18.069, 18.365], [0.061, 21.101, 18.365], [-2.578, 20.826, 18.365], [-5.216, 20.55, 18.365], [-7.855, 20.274, 18.365], [-1.57, 23.306, 18.365], [-4.209, 23.03, 18.365], [-6.847, 22.755, 18.365], [-9.486, 22.479, 18.365], [-3.201, 25.511, 18.365], [-5.84, 25.235, 18.365], [-8.478, 24.96, 18.365], [-4.832, 27.716, 18.365], [1.484, 20.458, 20.578], [-2.162, 17.702, 20.578], [-4.801, 17.426, 20.578], [-0.147, 22.663, 20.578], [-1.154, 20.182, 20.578], [-3.793, 19.907, 20.578], [-6.432, 19.631, 20.578], [-1.778, 24.868, 20.578], [-2.786, 22.387, 20.578], [-5.424, 22.112, 20.578], [-8.063, 21.836, 20.578], [-3.409, 27.073, 20.578], [-4.417, 24.592, 20.578], [-7.055, 24.317, 20.578], [-9.694, 24.041, 20.578], [3.115, 18.253, 20.578], [-6.048, 26.797, 20.578], [-0.531, 15.497, 20.578], [-3.17, 15.221, 20.578], [0.477, 17.977, 20.578]]}, "notes_on_the_results": {"warnings": ["The ceramic itself would cleave for less than the work of adhesion, at 2.64 J/m².", "By PET-MAD's energies of known phases, these two would react, by 0.61 eV an atom. This is their contact before any new phase has grown."]}, "run_times": ["search of a film's placings with PET-MAD (128 atoms): 133 s on 16 vCPUs (AMD EPYC).", "r²SCAN+rVV10 relaxation of a slab, 5 runs (48 to 128 atoms): 42 to 1,351 s each on 16 vCPUs (AMD EPYC, Intel Xeon)."]}